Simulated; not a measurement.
{"material": "amorphous Ge₂₇Se₅₀Te₂₃", "nominal_atomic_percent": {"Ge": 27.0, "Se": 50.0, "Te": 23.0}, "how_its_cells_were_made": "A learned potential (a NEP) cooled 6 melts of about 100 atoms (starting temperature 1200 K) at 0.7 K/ps, under 0.3 GPa, and another, PET-MAD, annealed them. VASP, in r²SCAN+rVV10 without spin, then relaxed each glass's atoms and volume at 0 K. The melts were cooled under a load, which was chosen to bring six trial glasses near their measured densities. So fast a quench leaves more disorder than a real glass has, and the composition may really crystallise or unmix.", "cell": "Number 1 of 6. One cell's values scatter about the glass's.", "atoms_in_the_cell": {"Ge": 27, "Se": 50, "Te": 23}, "structure": {"method": "A learned potential's quench, last relaxed in r²SCAN+rVV10 by our DFT code.", "cubic_cell_side_angstrom": 14.885, "positions_angstrom": {"Ge": [[13.11, 4.2, 11.97], [9.84, 11.58, 3.87], [8.63, 9.19, 5.36], [14.37, 10.09, 8.35], [12.04, 13.41, 2.72], [5.06, 0.9, 13.06], [5.9, 3.81, 2.35], [5.31, 0.73, 6.82], [8.96, 3.96, 3.17], [5.62, 9.43, 10.23], [5.2, 13.02, 14.53], [4.9, 4.78, 12.56], [11.77, 5.62, 1.97], [7.16, 1.25, 3.76], [4.68, 10.55, 1.37], [10.73, 11.14, 13.34], [2.9, 8.96, 8.93], [9.67, 3.29, 11.3], [4.5, 6.92, 0.99], [8.13, 10.41, 11.76], [1.84, 8.87, 2.68], [13.52, 11.76, 14.68], [6.38, 2.45, 10.19], [9.87, 7.33, 7.99], [12.65, 6.82, 9.43], [0.98, 7.43, 5.92], [10.61, 5.43, 14.06]], "Se": [[11.4, 13.02, 5.0], [11.78, 13.24, 13.86], [6.87, 14.29, 13.45], [5.71, 6.68, 13.84], [10.54, 9.29, 3.94], [0.51, 0.1, 4.64], [9.97, 12.63, 1.76], [2.63, 11.09, 2.45], [3.99, 2.04, 5.35], [5.05, 9.31, 7.95], [8.5, 10.77, 14.09], [8.18, 1.44, 11.36], [4.46, 1.18, 10.77], [3.34, 14.51, 14.08], [6.93, 14.51, 5.4], [13.84, 11.97, 2.18], [12.7, 0.77, 2.05], [14.67, 3.41, 13.6], [12.03, 6.86, 7.11], [11.62, 2.35, 12.24], [1.64, 10.95, 8.91], [8.22, 5.8, 7.11], [6.19, 4.79, 10.53], [2.36, 7.82, 0.57], [6.34, 11.63, 10.79], [12.31, 9.71, 14.33], [13.84, 4.7, 9.79], [10.17, 7.05, 0.85], [5.5, 3.03, 14.03], [8.73, 4.94, 12.75], [7.64, 11.24, 4.74], [10.4, 6.94, 10.27], [14.37, 9.3, 6.08], [7.46, 8.22, 11.09], [10.33, 10.9, 10.99], [11.51, 3.7, 0.57], [12.4, 6.32, 12.78], [3.9, 5.03, 2.32], [4.68, 10.8, 13.89], [5.45, 1.47, 2.1], [2.66, 5.04, 11.86], [3.62, 8.6, 11.18], [2.91, 8.07, 4.65], [5.84, 12.57, 1.89], [9.19, 9.55, 7.63], [6.85, 2.24, 7.89], [5.84, 8.58, 2.1], [6.98, 3.56, 4.61], [7.72, 5.02, 1.42], [13.88, 8.7, 10.22]], "Te": [[0.72, 3.63, 6.91], [9.44, 1.47, 2.58], [10.14, 3.82, 8.8], [3.64, 12.5, 5.57], [0.38, 13.99, 11.54], [14.14, 8.78, 2.41], [7.02, 7.2, 5.25], [14.65, 0.21, 0.58], [1.73, 2.68, 12.19], [3.45, 3.99, 6.93], [0.08, 5.27, 4.76], [14.74, 1.51, 9.54], [1.81, 0.42, 2.52], [1.8, 6.7, 8.27], [14.21, 6.19, 1.39], [0.84, 11.78, 13.41], [12.82, 12.99, 10.73], [13.04, 12.33, 8.08], [0.94, 12.58, 5.42], [10.92, 5.17, 4.38], [10.43, 1.16, 8.16], [4.13, 13.66, 8.03], [13.06, 1.08, 7.39]]}}, "density": {"method": "The volume that VASP's r²SCAN+rVV10 gave after the learned potential's quench.", "known_error": "It was about 4% under the measured density in 32 chalcogenide glasses and films.", "g_per_cm3": 4.45}, "thermal_conductivity": {"method": "Calculated by the harmonic theory of Allen and Feldman, in r²SCAN+rVV10 without spin, by our plane-wave PAW DFT code. That relaxed the cell's atoms again at its volume, to 0.003 eV/Å, and found its force constants by perturbation theory, at 300 eV and Γ. They were interpolated to 4×4×4 wavevectors, with the long-ranged forces of the Born charges. A mode's diffusivity sums its couplings to the others by the heat flux, and we gave that sum's delta function a Gaussian's standard deviation of 0.36 meV, which is four spacings of the lower half of the modes. The modes have Bose–Einstein statistics, and the structure is frozen at every temperature. Anharmonicity, the long free paths of sound waves, any electrons' heat and a film's interfaces are left out.", "known_error": "It usually reads low, and it failed its check on changes. For about 35 chalcogenide glasses and films at room temperature, it gave a median of about 0.75 of the measured value, and 0.6 to 1.15 for eight in ten. Most bulk selenides read about 0.7, as did Ge₂Sb₂Te₅, the best-measured film, while one laboratory's films and two Te-rich glasses mostly read high. It followed the changes among bulk Ge–Ga–Se glasses, but among like tellurides it did worse than assuming none. Other temperatures are unchecked, and many such glasses soften or crystallise below 600 K.", "at_300_k_w_per_m_k": 0.13, "along_x_y_and_z_at_300_k_w_per_m_k": [0.135, 0.129, 0.127], "by_temperature_w_per_m_k": {"100 K": 0.117, "150 K": 0.124, "200 K": 0.128, "250 K": 0.129, "300 K": 0.13, "400 K": 0.131, "500 K": 0.132, "600 K": 0.132}}, "dielectric_response": {"method": "Perturbation theory in r²SCAN+rVV10 by our DFT code, on one shifted k-point, with the ions' part from the harmonic modes at Γ. One soft mode can dominate that part in a cell.", "known_error": "These weren't checked against measurements, and defect levels in a quenched cell's gap can inflate them. In 99 chalcogenide cells the electronic constant was a median 6% above that of a method in VASP, and the static one 9%. In this cell, the program warned that the k-points may be too few for this response.", "electronic_dielectric_constant": 7.8, "static_dielectric_constant": 12.2, "mean_born_charges_e": {"Ge": 2.39, "Se": -1.24, "Te": -0.11}}, "run_times": ["r²SCAN+rVV10 relaxation, perturbation theory with a field and Allen–Feldman sums in our DFT code (100 atoms): 2,661 s on 16 vCPUs (AMD EPYC)."]}